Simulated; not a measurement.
{"molecule": "MnH(CO)", "what": "The cross section and rate for the ionisation of carbonylhydridomanganese by electrons, with its polarisability, in the gas", "formula": "CHMnO", "ligands": {"CO": "carbonyl"}, "about": "Each species is calculated as one molecule in vacuum, in its lowest form found. Molecules are chosen to fill series, and some have never been made.", "series": ["The ions of MH(CO), in the gas", "The ions of Mn(CO)X, in the gas", "The ions of MnH(CO)ₙ, in the gas"], "method": {"structure": "The lowest form found of the neutral, a quintet, from starts that the learned potential OrbMol-v2 proposed. It was relaxed in ωB97X-D3(BJ), in PySCF.", "cross_section": "The binary-encounter-Bethe (BEB) model of Kim and Rudd (Phys. Rev. A 50, 3954), a formula with no fitted constant, on the binding and kinetic energies of Hartree–Fock orbitals from PySCF 2.15.1. Those are in def2-TZVP. The level with the largest share (81%) of the orbital that ωB97X-D3(BJ)'s ion lacks is moved to ωB97M-V's vertical ionisation energy, as is any that lies above that, and the others keep Hartree–Fock's energies, which are often too deep. The rates depend strongly on those levels, so they're rougher than the peak. It's the total over all the ions that a collision gives, but leaves out excitation followed by autoionisation. Orbitals of like energies are listed together. Atoms beyond Ne have that basis uncontracted, and SBKJC core potentials, after Huo and Kim (Chem. Phys. Lett. 319, 576). Ionisation from those cores is left out.", "on_G₀W₀'s_levels": "The same sum, on ωB97X-D3(BJ)'s orbitals in that basis, with their binding energies from PySCF's G₀W₀ (density-fitted, by analytic continuation), and with no level moved. Each estimates a band of the photoelectron spectrum, without spin–orbit coupling, though beyond about 20 eV a real band often breaks up into satellites. Levels that DFT puts deeper than 40 eV only keep DFT's energies, and are marked so. A level's make-up is Löwdin's, in the free atoms' orbitals. Each spin has levels of its own, which only roughly stand for the ion's multiplets.", "dipole_and_polarisability": "ωB97M-V without its VV10 term, in PySCF, with all electrons in x2c-TZVPPall and diffuse functions. The polarisability is the electronic part alone, from the dipole in small static fields."}, "checks_against_measurements": ["On 1 measured peak cross section of a transition metal's compound, BEB on Hartree–Fock's levels is off by 0.30 Å² (2.0%), but that is too few to judge. BEB on G₀W₀'s levels is off by 9.7%.", "The rates, and the cross sections away from the peak, aren't checked.", "On 23 measured first photoelectron bands of transition metals' compounds (mostly closed shells), G₀W₀ is off by a mean of 0.25 eV (2.6%) and at most 0.7 eV, which passes the limit of 5% that was set beforehand. Their deeper levels aren't checked.", "On 16 measured polarisabilities (of hydrides, halides, three metallocenes and OsO4), ωB97M-V is off by a mean of 0.31 Å³ (3.6%), which passes the limit of 6% that was set beforehand, as do its trends. It had no case like this one, so this counts as unchecked."], "doubts": ["Some of these results are doubtful; see the notes after them."], "vertical_ionisation_energy_eV": {"ωB97M-V": 7.35, "PBE0-D3(BJ)": 7.46, "r²SCAN-D4": 7.63, "B2GP-PLYP-D3(BJ)": 6.98, "CCSD(T)": 7.05}, "Hartree–Fock_orbitals_[binding_eV,kinetic_eV,electrons]": [[7.3, 42.9, 1, "moved to the ionisation energy"], [10.8, 18.1, 1], [11.5, 16.9, 1], [14.1, 80.3, 1], [14.5, 55.0, 1], [15.2, 58.2, 1], [15.4, 50.0, 1], [16.9, 49.3, 1], [17.7, 55.3, 1], [17.7, 170.6, 4], [18.2, 112.6, 1], [20.2, 73.7, 1], [21.2, 63.5, 1], [39.1, 77.0, 2], [61.3, 92.1, 3], [75.5, 94.7, 3], [100.3, 50.4, 1], [112.1, 51.2, 1], [307.2, 436.0, 2], [560.2, 794.4, 2]], "BEB_cross_section_Å²": {"8 eV": 0.072, "10 eV": 0.302, "12 eV": 0.625, "15 eV": 1.3, "20 eV": 2.56, "30 eV": 4.52, "50 eV": 6.12, "70 eV": 6.53, "100 eV": 6.52, "200 eV": 5.5, "500 eV": 3.46, "1000 eV": 2.17}, "its_peak": {"eV": 82, "Å²": 6.58}, "BEB_rate_coefficient_for_Maxwellian_electrons_m³_per_s": {"kT = 2 eV": {"value": 3.7e-16, "with_the_methods'_highest_and_lowest_ionisation_energies": [3.2e-16, 4.6e-16]}, "kT = 3 eV": {"value": 2.1e-15, "with_the_methods'_highest_and_lowest_ionisation_energies": [1.9e-15, 2.4e-15]}, "kT = 5 eV": {"value": 1.1e-14, "with_the_methods'_highest_and_lowest_ionisation_energies": [1e-14, 1.1e-14]}, "kT = 10 eV": {"value": 4.8e-14, "with_the_methods'_highest_and_lowest_ionisation_energies": [4.7e-14, 5e-14]}}, "on_G₀W₀'s_levels": {"G₀W₀_levels_[binding_eV,kinetic_eV,electrons,make-up]": [[7.0, 76.9, 1, "42% Mn 3d, 34% C 2p"], [9.7, 38.9, 1, "46% H 1s, 37% Mn 4s"], [10.1, 19.9, 1, "75% H 1s"], [10.8, 162.7, 1, "95% Mn 3d"], [11.0, 108.3, 1, "57% Mn 3d, 21% H 1s"], [11.6, 163.6, 1, "95% Mn 3d"], [11.9, 169.7, 2, "100% Mn 3d"], [15.2, 54.5, 1, "66% O 2p, 30% C 2p"], [15.6, 50.4, 1, "27% C 2p, 27% O 2p"], [15.6, 64.0, 1, "25% O 2p, 23% C 2p"], [15.8, 54.2, 3, "67% O 2p, 30% C 2p"], [18.9, 67.3, 2, "47% O 2p, 24% C 2s"], [34.5, 78.4, 2, "58% O 2s"], [55.4, 92.0, 3, "100% Mn 3p", "DFT's"], [61.2, 93.9, 3, "100% Mn 3p", "DFT's"], [88.2, 50.2, 1, "98% Mn 3s", "DFT's"], [93.7, 50.9, 1, "99% Mn 3s", "DFT's"], [282.3, 435.4, 2, "100% C 1s", "DFT's"], [525.0, 793.7, 2, "100% O 1s", "DFT's"]], "BEB_cross_section_Å²": {"8 eV": 0.0754, "10 eV": 0.257, "12 eV": 0.741, "15 eV": 1.57, "20 eV": 3.08, "30 eV": 5.24, "50 eV": 7.05, "70 eV": 7.58, "100 eV": 7.63, "200 eV": 6.52, "500 eV": 4.15, "1000 eV": 2.61}, "its_peak": {"eV": 86, "Å²": 7.67}, "BEB_rate_coefficient_for_Maxwellian_electrons_m³_per_s": {"kT = 2 eV": 4.1e-16, "kT = 3 eV": 2.4e-15, "kT = 5 eV": 1.2e-14, "kT = 10 eV": 5.6e-14}, "agreement": "Its first level, at 7.04 eV, is 4% below ωB97M-V's vertical ionisation energy. Its peak is 17% above that on Hartree–Fock's levels, and its rate at kT = 3 eV is 15% above theirs."}, "in_ωB97M-V": {"dipole_moment_D": 0.74, "mean_polarisability_Å³": "It has no value, since the dipole didn't change linearly with the field."}, "atoms_in_ωB97X-D3(BJ)_Å": "Mn 0.000 0.000 0.000; H -1.195 -1.054 -0.523; C 1.395 1.230 0.607; O 2.213 1.954 0.967", "notes_on_the_results": {"doubts": ["In the reference determinant of CCSD(T), MnH(CO) is a mixture of spins (⟨S²⟩ is 6.69, against 6.00 for a pure quintet), which makes CCSD(T) and B2GP-PLYP-D3(BJ) less sure."]}, "run_times": ["ωB97X-D3(BJ) relaxations of a neutral species, with its vibrations, and its single points in four functionals and with spin–orbit coupling, and its ions at that structure, its Hartree–Fock orbitals and its dipole in small fields, in PySCF (4 atoms): 621 s on 4 vCPUs (AMD EPYC).", "ωB97X-D3(BJ) single points of a neutral and its cation, with the neutral's Hartree–Fock orbitals and G0W0 levels, in PySCF (4 atoms): 42 s on 4 vCPUs (AMD EPYC)."]}